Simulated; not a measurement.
{"formula": "Mg6In5Bi", "space_group": "Cmmm", "property": "optical response and colour of a metal", "method": {"name": "r²SCAN", "program": "dft", "known_error": "In our tests on 21 metals, its reflectance near 633 nm missed the measured one by 4 percentage points in the median, but by 19 to 28 in copper, TiN and AuAl₂, and in an earlier test by 38 in VN."}, "notes": ["The spectrum is that of independent particles, without local fields or spin–orbit coupling. The free electrons' damping isn't calculated, but taken as 0.1 eV. The transitions between bands are smeared by 0.1 eV, and their lifetimes, which would smooth peaks and dips, are left out.", "A reflectance is a flat surface's at normal incidence, and the colour is that of its mirror reflection in daylight. They and ε are means over polarisations. The film is free-standing and has that mean ε, and the sunlight is AM1.5G. The sphere is far smaller than the wavelength, and a value for a range is a mean over photon energy. The dip is the lowest clear local minimum from 390 to 750 nm, and its place is only rough.", "The lowest plasmon is taken as the first energy at which ε₁ rises through zero with an ε₂ under 2, or under 5 if that zero is sharp. The strongest peak of energy loss can lie far higher. Over 8 eV ε₁ often grazes zero, so the plasmon can be many eV wide, and another zero could have counted. Its energy hasn't been tested against measurement."], "structure": {"cell": {"a": 4.64, "b": 13.969, "c": 8.685}, "sites": [["Mg", "4k", 0, 0, 0.2436], ["Mg", "8n", 0, 0.3319, 0.2427], ["In", "2b", 0.5, 0, 0], ["In", "4i", 0, 0.1656, 0], ["In", "4j", 0, 0.1733, 0.5], ["Bi", "2c", 0.5, 0, 0.5]], "relaxed_in": "r²SCAN", "starting_structure": "a calculated one from the Alexandria database"}, "values": {"unscreened_plasma_energy_of_free_electrons_eV": 7.84, "least_unscreened_plasma_energy_over_polarisations_eV": 7.17, "polarisation_of_plasmon_and_onset": "along a", "lowest_plasmon_eV": 11.57, "interband_onset_eV": null, "reflectance_percent": {"450 nm": 81, "550 nm": 79, "633 nm": 77, "650 nm": 77}, "permittivity_at_633_nm": {"ε1": -23, "ε2": 21}, "dip_in_reflectance": {"wavelength_nm": 730, "reflectance_percent": 74}, "interband_ε2": {"0.5 eV": 88, "0.75 eV": 64, "1 eV": 40, "1.25 eV": 22, "1.5 eV": 18, "2 eV": 19, "3 eV": 8.7, "5 eV": 1.6}, "plasmonic_quality_−ε1/ε2_at_633_nm": 1.1, "colour_CIELAB": {"L*": 91, "a*": -1, "b*": -1, "C*": 2}, "sunlight_absorbed_by_an_opaque_piece_percent": 17, "daylight_through_a_10_nm_film_percent": 16, "width_of_hyperbolic_range_eV": 0.0, "absorption_of_a_small_sphere_in_water_um2_per_um3": {"400 to 700 nm": 7.5, "700 to 1350 nm": 2.5}, "mean_interband_ε2_from_800_to_2500_nm": 42}, "ground_state": {"method": "r²SCAN", "program": "dft", "energy_above_hull_meV_per_atom": 53, "magnetic_order": "none"}, "notes_on_the_results": {"notes": ["The free electrons' plasma energy is 7.84 eV (8.2 along a, 8.1 along b and 7.2 along c). The plasmon is given for light polarised along a, where the crystal conducts best. With the transitions between bands, the lowest plasmon lies at 11.57 eV, where that polarisation's ε₁ rises through zero and ε₂, with the free electrons' part, is 0.11.", "For light polarised along a, the ε₂ of the transitions between bands is already over 1 at 0.3 eV, the lowest energy that is looked at, so no onset is given. A clear window, in which it stays under 1 just above the plasmon, is looked for only where the plasmon lies under 5 eV.", "At 633 nm, by axis, ε is −32 + 17i along a, −33 + 17i along b and −2.8 + 27i along c. Depending on the polarisation, it reflects 85% along a, 86% along b and 61% along c, a contrast of 25 points.", "The absorption of a small sphere of it in water has no strong, clear peak between 0.5 and 5 eV, but rises to 99 μm² per μm³ by 5 eV. The sphere's plasmon needs ε₁ near −3.5 and a small ε₂.", "The remaining notes are on the crystal's structure and ground state.", "The crystal's relaxation began in space group C2/m with 12 atoms in the primitive cell, and ended within 0.03 Å of the higher symmetry of space group Cmmm."]}, "run_times": {"this_property": ["r²SCAN single point with independent-particle optics (12 atoms, 240 k-points, 60-point k-mesh for the optics, 152 bands, k·p interpolation between the k-points): 5.0 min on 4 vCPUs (Intel Xeon)."]}}